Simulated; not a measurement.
{"formula": "BaZn2F6", "space_group": "C2/m", "property": "refractive index and optical absorption", "method": {"name": "r²SCAN by independent particles, moved to HSE06's gap, without excitons, local fields, phonons or spin–orbit coupling", "program": "dft", "known_error": "In our tests on 54 crystals with direct gaps over 1.2 eV, it missed the refractive index measured below the gap by 3% on average, while Abbe numbers were about a quarter too high, and absorption near the edge was often only half the measured."}, "notes": ["The onsets rest on HSE06's gap, which is too narrow in such halides, and leave out excitons, which lower a real edge and so take back part of that error. In our tests on five, that gap lay from 1.5 eV under the measured edge of absorption to 0.3 above it.", "The remaining notes are on the crystal's structure and ground state.", "The gap of a halide in r²SCAN is typically 25 to 35% too narrow, by our tests."], "caution": "The crystal's structure or ground state is in some doubt; see the notes after the results.", "structure": {"cell": {"a": 10.124, "b": 4.143, "c": 7.699, "beta": 117.62}, "sites": [["Ba", "2a", 0, 0, 0], ["Zn", "4i", 0.1722, 0, 0.5839], ["F", "4i", 0.0152, 0, 0.6737], ["F", "4i", 0.2901, 0, 0.4247], ["F", "4i", 0.3289, 0, 0.8571]], "relaxed_in": "r²SCAN", "starting_structure": "a calculated one from the Alexandria database"}, "values": {"refractive_index_at_long_wavelengths": 1.45, "electronic_permittivity": 2.12, "refractive_index_at_589_nm": 1.46, "refractive_index_at_589_nm_by_polarisation": {"along a": 1.45, "along b": 1.47, "perpendicular to the ab plane": 1.47}, "birefringence_at_long_wavelengths": 0.012, "birefringence_at_589_nm": 0.012, "abbe_number": 90, "onset_of_direct_absorption_at_1_per_μm_eV": 8.09, "onset_above_band_gap_eV": 1.16, "onset_of_direct_absorption_at_10_per_μm_eV": 8.52, "direct_absorption_at_589_nm_per_μm": 0, "efficiency_of_an_ideal_solar_cell_0.5_μm_thick_by_direct_absorption_percent": 0.0}, "ground_state": {"method": "r²SCAN", "program": "dft", "energy_above_hull_meV_per_atom": 52, "magnetic_order": "none"}, "notes_on_the_results": {"notes": ["Every transition is moved up by 1.75 eV, which makes the least direct gap 7.15 eV, as in HSE06. The band gap in HSE06 is 6.92 eV, and without phonons nothing is absorbed between the two.", "The transition across r²SCAN's least direct gap, at Γ, is forbidden or nearly so: its Kane energy 2|p|²/m is under 0.01 eV. The first transition at that point whose mean Kane energy is 1 eV or more lies 1.00 eV higher.", "Direct absorption that is under 1 per μm, but can still matter in a thick piece, begins at the least direct gap of 7.15 eV.", "Some polarisation reaches 1 per μm at 7.63 eV, and at 8.16 eV all of them do, a spread of 0.52 eV. The first polarisation lies at 31° from c and the last nearly perpendicular to the ab plane, 66° apart.", "Up to 14 eV, the mean ε₂, smoothed by 0.1 eV, has a peak of 1.6 at 12.5 eV.", "The remaining notes are on the crystal's structure and ground state.", "Another structure of this formula, one from Alexandria in space group P-31m, lies 28 meV per atom below the crystal."]}, "run_times": {"this_property": ["HSE06 single point with band energies (9 atoms, 36 k-points, bands at 6 k-points): 11 s on 16 vCPUs (AMD EPYC).", "r²SCAN single point with independent-particle optics (9 atoms, 120 k-points, 60-point k-mesh for the optics, 73 bands, k·p interpolation between the k-points): 34 s on 4 vCPUs (AMD EPYC).", "r²SCAN single point with independent-particle optics (9 atoms, 120 k-points, 1 k-point for the optics, 24 empty bands): 13 s on 4 vCPUs (AMD EPYC).", "Together these used 6.1 vCPU-minutes."]}}